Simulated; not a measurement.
{"formula": "LiAlB2O5", "space_group": "C2/c", "property": "phonon spectrum", "method": {"name": "harmonic phonons by finite displacements in r²SCAN", "program": "The DFT code for the forces and phonopy 4.13 for the interpolation, with our own scripts for the force constants and sums", "known_error": "In our tests of r²SCAN on insulators without moments, the highest optical frequency at Γ, without any longitudinal shift, was typically 1.3% from the measured one (91 crystals) and the entropy at 298 K 1.2% (62), with nine in ten within about 6 and 4%, but one soft polar mode was 30% too low."}, "notes": ["The force constants are from frozen waves at 6 distinct wavevectors, on a superlattice that is at least 14 Å across.", "The LO–TO splitting is from Born charges and ε∞ found by perturbation theory with r²SCAN.", "The optical frequencies at Γ are without the shift of the longitudinal modes.", "The sums over the modes are given whether or not the crystal survives to each temperature, and leave out anharmonicity and thermal expansion.", "An instability between the calculated wavevectors could be missed, as could a weak one to a uniform strain.", "The Debye temperature is that of a Debye spectrum with the same mean frequency, and can lie far from the usual one, which rests on the sound waves.", "The dispersion's lines are in the reciprocal axes of the conventional cell, and run from Γ up to the wave that doubles the primitive cell. A point with * is interpolated, which is least sure for the lowest branches, and can make a real mode imaginary. At ζ = 0 the longitudinal modes have their shift for that direction. Only the lowest and the highest modes are listed, and … stands for the rest.", "Wavevectors q are in the reciprocal axes of the conventional cell.", "The remaining notes are on the crystal's structure and ground state.", "The gap in r²SCAN is typically 20 to 30% too narrow, by our tests."], "values": {"has_imaginary_modes": false, "highest_frequency_cm-1": 1563, "optical_frequencies_at_gamma_cm-1": [91, 93, 97, 107, 119, 121, 122, 124, 133, 139, 153, 157, 167, 179, 194, 198, 200, 204, 210, 211, 222, 228, 229, 250, 250, 260, 260, 270, 281, 285, 286, 296, 300, 305, 325, 327, 337, 359, 360, 383, 394, 398, 399, 418, 434, 434, 446, 458, 469, 471, 501, 524, 528, 530, 546, 563, 575, 640, 646, 661, 666, 674, 682, 682, 687, 695, 700, 707, 709, 712, 714, 720, 728, 735, 739, 741, 757, 782, 784, 805, 806, 911, 913, 957, 960, 1085, 1088, 1088, 1090, 1190, 1191, 1205, 1206, 1321, 1327, 1345, 1356, 1395, 1404, 1408, 1412, 1414, 1423, 1525, 1533], "highest_longitudinal_frequency_at_gamma_cm-1": 1563, "frequencies_at_zone_boundary_cm-1": {"q = (1/2, 1/2, 0)": [45, 62, 69, 83, 100, 107, 112, 122, 126, 127, 133, 138, 142, 151, 164, 172, 174, 186, 193, 201, 202, 218, 225, 232, 242, 249, 251, 251, 256, 265, 265, 278, 285, 298, 305, 306, 310, 311, 330, 342, 362, 362, 385, 387, 394, 398, 404, 407, 436, 445, 468, 474, 491, 496, 520, 524, 536, 546, 563, 575, 628, 629, 666, 671, 673, 679, 685, 696, 698, 698, 701, 716, 719, 720, 727, 732, 742, 744, 753, 759, 785, 791, 806, 815, 921, 925, 944, 959, 1084, 1085, 1088, 1089, 1194, 1202, 1206, 1262, 1319, 1332, 1339, 1356, 1398, 1404, 1409, 1414, 1456, 1465, 1502, 1527], "q = (0, 0, 1/2)": [50, 50, 90, 90, 98, 98, 108, 108, 122, 122, 127, 127, 141, 141, 154, 154, 177, 177, 191, 191, 213, 213, 224, 224, 227, 227, 249, 249, 258, 258, 272, 272, 286, 286, 312, 312, 319, 319, 334, 334, 383, 383, 386, 386, 394, 394, 398, 398, 438, 438, 466, 466, 489, 489, 523, 523, 525, 525, 582, 582, 662, 662, 678, 678, 680, 680, 695, 695, 697, 697, 703, 703, 711, 711, 729, 729, 739, 739, 748, 748, 788, 788, 796, 796, 935, 935, 945, 945, 1087, 1087, 1090, 1090, 1190, 1190, 1208, 1208, 1323, 1323, 1351, 1351, 1401, 1401, 1410, 1410, 1465, 1465, 1557, 1557], "q = (1/2, 1/2, 1/2)": [53, 65, 68, 85, 97, 101, 114, 114, 117, 124, 133, 138, 146, 150, 162, 169, 179, 185, 194, 203, 212, 221, 229, 234, 236, 237, 243, 249, 261, 270, 273, 274, 293, 294, 305, 307, 317, 322, 328, 342, 356, 363, 383, 384, 391, 394, 407, 416, 439, 441, 463, 474, 486, 498, 519, 522, 530, 535, 567, 570, 637, 645, 664, 671, 673, 680, 684, 690, 701, 701, 706, 716, 719, 724, 726, 728, 739, 740, 747, 755, 791, 792, 806, 808, 925, 933, 946, 954, 1082, 1084, 1087, 1090, 1194, 1200, 1209, 1251, 1319, 1326, 1344, 1352, 1403, 1409, 1411, 1420, 1444, 1484, 1493, 1524], "q = (1, 0, 0)": [59, 72, 87, 94, 104, 105, 110, 117, 123, 129, 137, 139, 150, 157, 158, 171, 179, 191, 212, 216, 218, 225, 238, 240, 245, 249, 250, 252, 258, 263, 265, 277, 292, 293, 299, 300, 317, 327, 337, 345, 350, 364, 364, 367, 379, 392, 412, 418, 455, 456, 476, 478, 478, 484, 518, 519, 533, 534, 556, 563, 635, 642, 652, 665, 675, 676, 682, 685, 704, 705, 713, 716, 718, 720, 725, 729, 738, 738, 755, 759, 786, 803, 811, 819, 930, 939, 941, 947, 1081, 1081, 1085, 1088, 1199, 1217, 1239, 1252, 1322, 1329, 1332, 1348, 1395, 1404, 1417, 1423, 1477, 1477, 1482, 1496], "q = (1, 0, 1/2)": [78, 78, 84, 84, 103, 103, 110, 110, 128, 128, 133, 133, 157, 157, 158, 158, 200, 200, 211, 211, 220, 220, 230, 230, 248, 248, 255, 255, 264, 264, 271, 271, 292, 292, 303, 303, 319, 319, 321, 321, 362, 362, 368, 368, 390, 390, 416, 416, 458, 458, 474, 474, 485, 485, 521, 521, 528, 528, 561, 561, 646, 646, 651, 651, 674, 674, 683, 683, 706, 706, 714, 714, 718, 718, 727, 727, 739, 739, 754, 754, 801, 801, 811, 811, 934, 934, 945, 945, 1083, 1083, 1085, 1085, 1206, 1206, 1249, 1249, 1326, 1326, 1338, 1338, 1405, 1405, 1416, 1416, 1473, 1473, 1492, 1492]}, "dispersion_cm-1": {"(ζ, 0, 0)": {"ζ = 0": [0, 0, 0, 91, 93, 97, 107, 119, 121, 122, 124, 133, 139, 153, 157, 167, 179, "…", 1412, 1423, 1473, 1525, 1533], "ζ = 1/2*": [65, 78, 79, 100, 100, 106, 113, 115, 119, 129, 130, 135, 139, 144, 156, "…", 1415, 1455, 1476, 1497, 1524], "ζ = 1": [59, 72, 87, 94, 104, 105, 110, 117, 123, 129, 137, 139, 150, 157, 158, "…", 1423, 1477, 1477, 1482, 1496]}, "(0, ζ, 0)": {"ζ = 0": [0, 0, 0, 91, 93, 97, 107, 119, 122, 123, 124, 133, 139, 155, 157, 170, 179, "…", 1414, 1423, 1441, 1525, 1538], "ζ = 1/2*": [50, 70, 79, 79, 97, 103, 105, 117, 117, 128, 134, 138, 144, 163, 166, 173, "…", 1423, 1436, 1456, 1513, 1522], "ζ = 1": [59, 72, 87, 94, 104, 105, 110, 117, 123, 129, 137, 139, 150, 157, 158, "…", 1423, 1477, 1477, 1482, 1496]}, "(0, 0, ζ)": {"ζ = 0": [0, 0, 0, 91, 93, 97, 107, 119, 121, 122, 124, 133, 139, 153, 157, 167, 179, "…", 1412, 1423, 1525, 1533, 1563], "ζ = 1/4*": [28, 32, 78, 90, 98, 99, 108, 111, 119, 120, 132, 133, 138, 141, 150, "…", 1414, 1434, 1500, 1547, 1561], "ζ = 1/2": [50, 50, 90, 90, 98, 98, 108, 108, 122, 122, 127, 127, 141, 141, 154, 154, 177, 177, 191, 191, 213, 213, 224, 224, 227, 227, 249, 249, 258, 258, "…", 1351, 1351, 1401, 1401, 1410, 1410, 1465, 1465, 1557, 1557]}}, "density_of_states": {"bin_width_cm-1": 100, "percent_of_modes": [5, 13, 14, 10, 8, 6, 8, 12, 2, 4, 4, 1, 3, 4, 5, 2]}, "mean_frequency_cm-1": 596, "mean_frequency_by_element_cm-1": {"Li": 364, "Al": 483, "B": 918, "O": 536}, "debye_temperature_of_the_mean_frequency_K": 1143, "widest_gap_cm-1": 117, "branch_groups": [{"branches": 54, "range_cm-1": [0, 502], "kinetic_energy_percent": {"O": 61, "Li": 18, "Al": 13}}, {"branches": 6, "range_cm-1": [517, 592], "kinetic_energy_percent": {"O": 47, "Li": 30, "Al": 16}}, {"branches": 24, "range_cm-1": [622, 833], "kinetic_energy_percent": {"O": 53, "B": 31, "Al": 15}}, {"branches": 4, "range_cm-1": [911, 964], "kinetic_energy_percent": {"O": 71, "B": 19}}, {"branches": 4, "range_cm-1": [1081, 1093], "kinetic_energy_percent": {"O": 95}}, {"branches": 4, "range_cm-1": [1190, 1283], "kinetic_energy_percent": {"B": 62, "O": 38}}, {"branches": 4, "range_cm-1": [1318, 1356], "kinetic_energy_percent": {"B": 65, "O": 34}}, {"branches": 8, "range_cm-1": [1394, 1563], "kinetic_energy_percent": {"B": 72, "O": 28}}], "zero_point_energy_meV_per_atom": 110.8, "vibrational_free_energy_meV_per_atom": {"50 K": 111, "100 K": 110, "200 K": 103, "298 K": 92, "600 K": 29, "1000 K": -103}, "vibrational_entropy_J_per_K_mol_atoms": {"50 K": 0.8, "100 K": 3.2, "200 K": 8.6, "298 K": 13.6, "600 K": 25.9, "1000 K": 37.0}, "isochoric_heat_capacity_J_per_K_mol_atoms": {"50 K": 1.9, "100 K": 5.3, "200 K": 10.7, "298 K": 14.4, "600 K": 20.3, "1000 K": 22.9}, "isochoric_specific_heat_at_298_K_J_per_g_K": 0.955, "mean_on_site_force_constant_N_per_m": {"Li": 62, "Al": 473, "B": 668, "O": 411}, "rms_displacement_along_one_axis_at_298_K_Å": {"Li": 0.131, "Al": 0.088, "B": 0.096, "O": 0.112}, "rms_displacement_along_one_axis_at_0_K_Å": {"Li": 0.089, "Al": 0.047, "B": 0.056, "O": 0.062}, "rms_displacement_by_axis_at_298_K_Å": {"Li": {"a": 0.14, "b": 0.145, "c": 0.115}, "Al": {"a": 0.094, "b": 0.093, "c": 0.083}, "B": {"a": 0.102, "b": 0.101, "c": 0.092}, "O": {"a": 0.124, "b": 0.12, "c": 0.101}}}, "structure": {"cell": {"a": 9.903, "b": 10.067, "c": 9.334, "beta": 120.03}, "sites": [["Li", "4e", 0, 0.1201, 0.25], ["Li", "4e", 0, 0.6634, 0.25], ["Al", "8f", 0.1956, 0.3472, 0.1515], ["B", "8f", 0.0671, 0.1695, 0.5274], ["B", "8f", 0.2316, 0.4923, 0.9056], ["O", "8f", 0.0576, 0.2219, 0.1085], ["O", "8f", 0.1194, 0.2051, 0.686], ["O", "8f", 0.1409, 0.0707, 0.4827], ["O", "8f", 0.1569, 0.4832, 0.242], ["O", "8f", 0.1863, 0.3905, 0.9669]], "relaxed_in": "r²SCAN", "starting_structure": "a calculated one from the Materials Project"}, "ground_state": {"method": "r²SCAN", "program": "dft", "energy_above_hull_meV_per_atom": 18, "magnetic_order": "none"}, "notes_on_the_results": {"notes": ["The zone's boundary is listed only where a wave doubles the cell. The softest mode there has 64% of its kinetic energy on O, 18% on Al and 13% on B. O moves furthest."]}, "run_times": {"this_property": ["r²SCAN single point, 247 runs: from 8 s (36 atoms, 4×4×4 k-mesh) to 83 s (72 atoms, 32 k-points) on 16 vCPUs, summing to 2.2 h.", "r²SCAN DFPT permittivity and Born charges with their ground state (36 atoms, 32 k-points, further k-points of its own for the field's response): 63 s on 16 vCPUs (Intel Xeon).", "phonopy, phonon spectrum and thermal properties from given force constants (36 atoms): 11 s on 4 vCPUs (AMD EPYC).", "phonopy, phonon density of states from given force constants (36 atoms): 4 s on 4 vCPUs (AMD EPYC).", "phonopy, phonon dispersion from given force constants (36 atoms): 2 s on 4 vCPUs (AMD EPYC).", "Together these used 35 vCPU-hours."]}}